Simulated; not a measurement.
{"formula": "CeVO4", "space_group": "I4_1/amd", "property": "magnetic ordering temperature, exchange couplings and magnons", "method": {"name": "r²SCAN+U (U = 1 eV on Ce and 1 eV on V) fit to collinear orders' energies, with a classical Monte Carlo", "program": "The DFT code and UppASD 6.0.2", "known_error": "Our tests had too few crystals with such spins to give its error."}, "notes": ["These values belong to the calculated collinear order, which may well not be the real one, and another order would have others.", "The couplings are from the energies of collinear orders, with the relaxed crystal held. 12 runs were made, in cells of up to 24 atoms. The k-meshes have 48 to 125 points.", "The Curie–Weiss temperature is much rougher than an ordering temperature, and can have the wrong sign where couplings compete.", "With the same couplings, quantum spins S would have mean-field and Curie–Weiss temperatures (S + 1)/S times as large as these classical ones.", "With a U the couplings and magnons may still be too strong. Classical spins order too low, which can hide that in the temperature.", "The remaining notes are on the crystal's structure and ground state.", "In our tests on UO₂, CeO₂ and CeF₃, the gap in r²SCAN+U was about 1 to 3 eV too narrow (against the measured gaps in Chen and Kaltsoyannis, J. Phys. Chem. C 126, 11426, 2022; Lukens et al., Chemical Science, 2023; and Itoh et al., Journal of Luminescence, 2009).", "r²SCAN+U can choose the wrong magnetic order, or give one to a crystal that really has none."], "caution": "Some of these results are doubtful; see the notes after them.", "values": {"neel_temperature_K": null}, "structure": {"origin_choice": 2, "cell": {"a": 7.409, "c": 6.483}, "sites": [["Ce", "4a", 0, 0.75, 0.125], ["V", "4b", 0, 0.25, 0.375], ["O", "16h", 0, 0.0718, 0.2065]], "relaxed_in": "r²SCAN+U (U = 1 eV on Ce and 1 eV on V)", "starting_structure": "a measured one from the Crystallography Open Database"}, "ground_state": {"method": "r²SCAN+U", "program": "dft", "energy_above_hull_meV_per_atom": 0, "magnetic_order": "antiferromagnetic", "kind_of_order_is_decided_in_this_method": false}, "notes_on_the_results": {"notes": ["Because of the f moments of Ce, none of the figures below is given as a value.", "They are fitted to E = −Σ J e·e over pairs of unit vectors, so a positive J favours parallel spins. There are 5 couplings, out to 7.4 Å, which take in those of longer bonds. The fit misses the energies by 0.00 meV per spin, where those energies span 0.88 meV per spin. The spins are Ce 1.0 μB, by the orders' net moments. Spin–orbit coupling is left out, and the functional describes the f moments of Ce badly, so what follows may be far from the truth.", "The chief couplings in meV, each with the first atom's number of such neighbours and how their spins lie: Ce–Ce −0.22 (4 at 4.04 Å, opposed), +0.09 (4 at 6.11 Å, opposed), +0.03 (8 at 6.16 Å, parallel), +0.12 (2 at 6.48 Å, parallel), −0.04 (4 at 7.41 Å, parallel).", "All of one atom's couplings add up to: Ce +0.88 meV. In such a sum each counts as positive where it favours this order. In the model, parallel spins lie 0.51 meV per spin above this order, with the structure held.", "In the model this order is stable against every small turn, so no spiral, canting or other order lies lower.", "In a classical Monte Carlo (UppASD) it orders at 2.1 K, against 3.4 K in mean field. Couplings that oppose this order cancel 37% of those that favour it. The Monte Carlo's figure is sensitive to errors in that share. The Curie–Weiss temperature is −0.54 K.", "Magnons, by UppASD's linear spin-wave theory without anisotropy: their band is 2.1 meV wide, and long waves travel at 0.55 km/s in the fastest direction and 0.40 in the slowest.", "The remaining notes are on the crystal's structure and ground state.", "The magnetic order is undecided, since the lowest states are too close to rank with confidence.", "The gap depends on the order: in r²SCAN+U and on the same k-points, another state, with a net moment of 1.0 μB per formula unit, has a gap that is 0.06 eV narrower."]}, "run_times": {"this_property": ["r²SCAN+U single point, 7 runs (spin-polarised): from 31 s (12 atoms, 5×5×5 k-mesh) to 2.5 min (24 atoms, 48 k-points) on 4 vCPUs (AMD EPYC), summing to 11 min.", "r²SCAN+U single point, 5 runs (24 atoms, spin-polarised): from 38 s to 71 s (both of those: 63 k-points) on 16 vCPUs (AMD EPYC), summing to 3.9 min.", "UppASD, classical Heisenberg Monte Carlo temperature scan with the model's ground state and spin waves (2 spins and 22 couplings per cell, supercells of some thousands of spins): 17 s on 16 vCPUs (AMD EPYC).", "Together these used 1.8 vCPU-hours."]}}